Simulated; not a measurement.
{"formula": "Na2CeCdSe4", "space_group": "P2/m", "property": "spin–orbit splittings at the band edges", "method": {"name": "r²SCAN with spin–orbit coupling", "program": "dft", "known_error": "In our tests on 11 semiconductors with no atom heavier than tellurium, r²SCAN's split-off energies were typically 5% under the measured ones (in Carrier and Wei, arXiv:cond-mat/0403409), while its gaps are usually too narrow, and its spin splittings have had only one test against measurement (Sakano et al., arXiv:1205.3005)."}, "notes": ["The bands, and so the gap, were made self-consistent with spin–orbit coupling, with no atom moved.", "The crystal has an inversion, which with time reversal keeps every level twofold, so no band's spins are split.", "Coordinates of k are in the reciprocal axes of the conventional cell.", "The remaining notes are on the crystal's structure and ground state.", "r²SCAN leaves the 4f electron of trivalent Ce at the Fermi level, which can make an insulator a metal. A partly filled 4f shell has several states in r²SCAN, and a calculation can end in one that is up to 0.1 eV per atom above the lowest."], "caution": "The crystal's structure or ground state is in some doubt; see the notes after the results.", "structure": {"cell": {"a": 6.992, "b": 4.152, "c": 7.318, "beta": 109.71}, "sites": [["Na", "1a", 0, 0, 0], ["Na", "1e", 0.5, 0.5, 0], ["Ce", "1f", 0, 0.5, 0.5], ["Cd", "1g", 0.5, 0, 0.5], ["Se", "2m", 0.2398, 0, 0.7393], ["Se", "2n", 0.259, 0.5, 0.2733]], "relaxed_in": "r²SCAN+rVV10", "starting_structure": "a calculated one from the Alexandria database"}, "values": {"r²SCAN_gap_without_the_coupling_eV": 0.78, "r²SCAN_gap_with_the_coupling_eV": 0.65, "valence_top_at": "zone-boundary point k = (0, 0.5, 0)", "conduction_bottom_at": "zone-boundary point k = (0.5, 0.5, −0.5)", "valence_spin_splitting_meV": 0, "valence_spin_splitting_coefficient_α_eV_Å": 0, "conduction_spin_splitting_meV": 0, "conduction_spin_splitting_coefficient_α_eV_Å": 0}, "ground_state": {"method": "r²SCAN+rVV10", "program": "dft", "energy_above_hull_meV_per_atom": 28, "magnetic_order": "none"}, "notes_on_the_results": {"notes": ["Without the coupling, the conduction edge at the zone-boundary point k = (0, 0, 0.5) has three levels within 202 meV. With it, the second pair of levels there lies 221 meV higher than the first, and the third 293 meV higher. The closest fit to one threefold level has a split-off energy of 204 meV. That doesn't count as a value, since they may be unrelated f levels of Ce.", "Without the coupling, the valence edge isn't a threefold level that lies clear of the other bands, so it gets no split-off energy.", "The remaining notes are on the crystal's structure and ground state.", "At its size, the gap in r²SCAN+rVV10 is typically 20 to 40% too narrow, by our tests, and can be under half the real one.", "Its Ce comes out tetravalent, with no moment, which is doubtful in a compound without N, O, F or Cl: in our tests Ce was trivalent in all 30 such compounds that had a gap and a measured structure, though most of their formulas ask for that. So the real crystal, if it exists, may have moments on Ce, and then a narrower gap or none, whatever the method's usual error."]}, "run_times": {"this_property": ["r²SCAN single point, 2 runs (8 atoms): 10 s (48 k-points) and 24 s (200 k-points) on 4 vCPUs (Intel Xeon).", "r²SCAN single point with band energies (8 atoms, 120 k-points, bands at 193 k-points): 28 s on 16 vCPUs (Intel Xeon).", "r²SCAN single point with band energies, 2 runs (8 atoms, 120 k-points): 17 s (bands at 15 k-points) and 30 s (bands at 81 k-points) on 4 vCPUs (Intel Xeon).", "r²SCAN+SOC single point with band energies (8 atoms, 80 k-points, with a search for the band edges over many further k-points): 25 s on 16 vCPUs (Intel Xeon).", "Together these used 20 vCPU-minutes."]}}